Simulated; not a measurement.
{"formula": "RbNaTeCl6", "space_group": "P312", "property": "band gap", "method": {"name": "HSE06, without phonons or spin–orbit coupling, but for the values that name the coupling", "program": "dft", "known_error": "In our tests on 150 semiconductors to which it gave 1 to 4 eV, HSE06 missed the measured gap by 0.3 eV on average, and was up to about 1 eV too narrow in ionic ones."}, "notes": ["HSE06's band edges were sought on its k-mesh, at points where the ground state's bands lie at or near their edges, and where its own levels pointed to a narrower gap. So a place that symmetry doesn't fix is usually taken from those bands, and is only rough.", "The change that spin–orbit coupling makes to the gap is from HSE06 made self-consistent with it.", "In our tests on 16 gaps under 4 eV, HSE06 with the coupling was 0.2 eV narrower than measured on average, and it can be 1 eV narrower in an ionic crystal.", "Coordinates of k are in the reciprocal axes of the conventional cell."], "values": {"band_gap_eV": 3.88, "gap_type": "indirect", "valence_top_at": "A", "conduction_bottom_at": "near k = (0.33, 0.33, 0.25)", "least_direct_gap_eV": 3.91, "least_direct_gap_at": "near k = (0.33, 0.33, 0.25)", "band_gap_with_spin_orbit_eV": 3.5, "least_direct_gap_with_spin_orbit_eV": 3.54}, "structure": {"cell": {"a": 6.961, "c": 6.872}, "sites": [["Rb", "1a", 0, 0, 0], ["Na", "1d", "1/3", "2/3", 0.5], ["Te", "1f", "2/3", "1/3", 0.5], ["Cl", "6l", 0.3816, 0.0225, 0.7163]], "relaxed_in": "r²SCAN+rVV10", "starting_structure": "a calculated one from the Alexandria database"}, "ground_state": {"method": "r²SCAN+rVV10", "program": "dft", "energy_above_hull_meV_per_atom": 42, "band_gap_eV": 3.33, "band_gap_with_spin_orbit_eV": 2.98, "magnetic_order": "none"}, "run_times": {"this_property": ["HSE06 single point with band energies, 2 runs (9 atoms, 3×3×3 k-mesh): 20 s (bands at 4 k-points) and 32 s (bands at 2 k-points) on 16 vCPUs.", "HSE06+SOC single point with band energies (9 atoms, 3×3×3 k-mesh, bands at 2 k-points): 2.5 min on 16 vCPUs (AMD EPYC).", "Together these used 55 vCPU-minutes."]}}